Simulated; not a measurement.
{"formula": "RaTeSe2", "space_group": "Pm", "property": "relaxed structure and formation energy", "method": {"name": "r²SCAN+rVV10", "program": "dft", "known_error": "On compounds with a large volume per atom in our tests, it missed measured formation enthalpies by 0.06 eV per atom and volumes by 1.7% on average."}, "notes": ["A learned potential took the relaxation's first steps, and DFT finished it. No distortion of lower symmetry was looked for, except any that an order of spins or orbitals brings, so the crystal may be unstable against one.", "The values with spin–orbit coupling rest on a further run, with no atom moved. All the others leave it out.", "The hull is built from a list of measured and predicted phases of these elements, in the same method. Most of those were relaxed by a learned potential and then loosely by DFT, which in a few left the potential's cell as it was.", "The states at the Fermi level are averaged over about 0.1 eV.", "A label such as Se1 counts that element's sites, in the structure's order.", "The formation energy is relative to bcc Ra, trigonal Te and trigonal Se.", "Our list of phases has no other structure of this formula, so none was compared.", "Nearly all the compounds of Ra from which the hull is built are copies of like elements' compounds, so a missing competing phase is likelier than usual.", "Radium has no stable isotope, so this crystal is radioactive."], "structure": {"cell": {"a": 4.418, "b": 5.438, "c": 5.483, "beta": 90.42}, "sites": [["Ra", "1a", 0, 0, 0], ["Te", "1b", 0.3605, 0.5, 0.5406], ["Se", "1a", 0.5032, 0, 0.4994], ["Se", "1b", 0.5091, 0.5, 1.0043]], "relaxed_in": "r²SCAN+rVV10", "before_relaxation": {"source": "a guess, made by putting other elements into another crystal's structure, with its cell estimated from like compounds, by learned potentials and a fit to DFT's volumes", "space_group": "Pm", "cell": {"a": 4.472, "b": 5.492, "c": 5.503, "beta": 90.55}, "sites": [["Ra", "1a", 0, 0, 0], ["Te", "1b", 0.3801, 0.5, 0.5308], ["Se", "1a", 0.5011, 0, 0.5025], ["Se", "1b", 0.512, 0.5, 0.9993]]}}, "values": {"formation_energy_eV_per_atom": -1.195, "energy_above_hull_meV_per_atom": 1, "cohesive_energy_eV_per_atom": 3.59, "band_gap_eV": 0.0, "states_at_fermi_level_per_eV_per_atom": 0.05, "unenhanced_sommerfeld_coefficient_mJ_per_K2_per_mol_of_atoms": 0.13, "density_g_per_cm3": 6.45, "volume_Å3_per_atom": 32.93, "magnetic_order": "none", "formation_energy_with_spin_orbit_eV_per_atom": -1.192, "band_gap_with_spin_orbit_eV": 0.0, "states_at_fermi_level_with_spin_orbit_per_eV_per_atom": 0.05, "dimensions_of_bonding": 3, "is_polar": true, "nearest_neighbours_Å": {"Te–Se": 2.62, "Ra–Se": 3.48}, "neighbours": {"Ra": "8 Se at 3.48 to 3.54 Å and 2 Te at 4.04 Å [2 more Te at 4.32 Å]", "Te": "4 Se (1 at 2.62, 2 at 2.80 and 1 at 3.02 Å) and 2 Ra at 4.04 Å", "Se1": "2 Te at 2.80 Å (152° apart) and 4 Ra at 3.50 to 3.54 Å", "Se2": "2 Te at 2.62 and 3.02 Å (153° apart) and 4 Ra (2 at 3.48 and 2 at 3.53 Å)"}, "lowest_mixture_of_other_formulas": [{"formula": "RaTeSe3", "space_group": "Pnma", "share_of_atoms": 0.625, "formation_energy_eV_per_atom": -1.014, "structure_is_by_analogy": true}, {"formula": "Ra2TeSe2", "space_group": "I4/mmm", "share_of_atoms": 0.312, "formation_energy_eV_per_atom": -1.798, "structure_is_by_analogy": true}, {"formula": "Te", "share_of_atoms": 0.062}], "energy_above_that_mixture_meV_per_atom": 1}, "notes_on_the_results": {"notes": ["Through its 8 Se, Ra shares faces with 2 Ra, edges with 4 Ra and 8 Te, and corners with 8 Ra. Through its 4 Se, Te shares edges with 8 Ra, and corners with 4 Te (Te–Se–Te 152 to 153°).", "The relaxed crystal is itself among the listed phases, one built by analogy with a form of BaTeSe₂.", "No moments survive from a start with parallel spins.", "It has no gap, as the valence and conduction bands overlap, by at least 0.28 eV.", "With spin–orbit coupling it has no gap, as the valence and conduction bands overlap by at least 0.07 eV. Without it there is none, as they overlap by at least 0.28 eV. The two overlaps come from different k-points, so a change in them needn't all be the coupling's."]}, "run_times": {"relaxation_and_ground_state": ["The learned potential PET-MAD, first guess at the structure, which DFT may not use (4 atoms): 14 s on 4 vCPUs (Intel Xeon).", "r²SCAN+rVV10 single point, 3 runs (4 atoms): from 31 s (240 k-points, light settings) to 78 s (240 k-points, spin-polarised, light settings) on 4 vCPUs (Intel Xeon), summing to 3.0 min.", "r²SCAN+rVV10 relaxation, 2 runs (4 atoms): 39 s (280 k-points, 6 steps) and 4.0 min (1,536 k-points, 8 steps) on 16 vCPUs.", "r²SCAN+rVV10 single point with band energies, 2 runs (4 atoms, 350 k-points): 35 s (bands at 442 k-points) and 81 s (bands at 1,591 k-points) on 16 vCPUs (Intel Xeon).", "r²SCAN+rVV10 single point with band energies, 2 runs (4 atoms, 350 k-points): 50 s (bands at 29 k-points) and 1.7 min (bands at 30 k-points) on 4 vCPUs (Intel Xeon).", "r²SCAN+rVV10 single point with density of states (4 atoms, 1,024 k-points): 38 s on 16 vCPUs (Intel Xeon).", "r²SCAN+rVV10+SOC single point with density of states (4 atoms, 1,024 k-points): 3.6 min on 16 vCPUs (Intel Xeon).", "r²SCAN+rVV10+SOC single point with band energies (4 atoms, 1,024 k-points, bands at 16 k-points): 2.6 min on 16 vCPUs (Intel Xeon).", "Together these used 4.0 vCPU-hours."]}}